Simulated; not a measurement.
{"formula": "SrCaI4", "space_group": "P2/m", "property": "refractive index and optical absorption", "method": {"name": "r²SCAN+rVV10 by independent particles, moved to HSE06's gap, without excitons, local fields, phonons or spin–orbit coupling", "program": "dft", "known_error": "In our tests on 54 crystals with direct gaps over 1.2 eV, it missed the refractive index measured below the gap by 3% on average, while Abbe numbers were about a quarter too high, and absorption near the edge was often only half the measured."}, "notes": ["Local fields would lower the index and the absorption most for light polarised perpendicular to its layers. In our tests on four layered semiconductors, that index less the one within the layers was 0.2 to 0.6 too high, so a large birefringence may be half the real one, and a small one many times too small or of the wrong sign. If p, d or f levels of I form a band edge, spin–orbit coupling mixes them, which can brighten a weak or forbidden transition, though not one that parity forbids.", "The onsets rest on HSE06's gap, which is too narrow in such halides, and leave out excitons, which lower a real edge and so take back part of that error. In our tests on five, that gap lay from 1.5 eV under the measured edge of absorption to 0.3 above it.", "The remaining notes are on the crystal's structure and ground state.", "The gap of a halide in r²SCAN+rVV10 is typically 25 to 35% too narrow, by our tests.", "With spin–orbit coupling a gap in r²SCAN+rVV10 is usually too narrow, so it needn't be nearer the real one than the gap without."], "caution": "Some of these results are doubtful; see the notes after them.", "values": {"refractive_index_at_long_wavelengths": 1.9, "electronic_permittivity": 3.6, "refractive_index_at_589_nm": 1.95, "refractive_index_at_589_nm_by_polarisation": {"perpendicular to the bc plane": 1.94, "along b": 1.95, "along c": 1.96}, "birefringence_at_long_wavelengths": 0.018, "birefringence_at_589_nm": 0.02, "abbe_number": 25, "onset_of_direct_absorption_at_1_per_μm_eV": 5.23, "onset_above_band_gap_eV": 0.73, "onset_of_direct_absorption_at_10_per_μm_eV": 5.42, "direct_absorption_at_589_nm_per_μm": 0, "efficiency_of_an_ideal_solar_cell_0.5_μm_thick_by_direct_absorption_percent": 0.0}, "structure": {"cell": {"a": 7.471, "b": 4.605, "c": 8.012, "beta": 110.67}, "sites": [["Sr", "1a", 0, 0, 0], ["Ca", "1f", 0, 0.5, 0.5], ["I", "2m", 0.2528, 0, 0.7387], ["I", "2n", 0.2574, 0.5, 0.2645]], "relaxed_in": "r²SCAN+rVV10", "starting_structure": "a calculated one from the Alexandria database"}, "ground_state": {"method": "r²SCAN+rVV10", "program": "dft", "energy_above_hull_meV_per_atom": 12, "magnetic_order": "none"}, "notes_on_the_results": {"notes": ["Every transition is moved up by 0.60 eV, which makes the least direct gap 4.52 eV, as in HSE06. The band gap in HSE06 is 4.50 eV, and without phonons nothing is absorbed between the two.", "The transition across r²SCAN+rVV10's least direct gap, at Γ, is weak: its Kane energy 2|p|²/m is 0.04 eV, as a mean over polarisations. The first transition at that point whose mean Kane energy is 1 eV or more lies 0.78 eV higher.", "Direct absorption that is under 1 per μm, but can still matter in a thick piece, begins at the least direct gap of 4.52 eV.", "The polarisations' onsets lie close together: their spread, from where one reaches 1 per μm to where all do, is 0.05 eV.", "Up to 12 eV, the mean ε₂, smoothed by 0.1 eV, has peaks of 5.9 at 5.9 eV and 6.7 at 7.9 eV.", "Spin–orbit coupling, which is left out, narrows the least direct gap by 0.30 eV, and may move the onsets by as much."]}, "run_times": {"this_property": ["HSE06 single point with band energies (6 atoms, 24 k-points, bands at 4 k-points): 18 s on 16 vCPUs (Intel Xeon).", "r²SCAN+rVV10 single point with independent-particle optics (6 atoms, 60 k-points, 30-point k-mesh for the optics, 98 bands, k·p interpolation between the k-points): 76 s on 4 vCPUs (Intel Xeon).", "r²SCAN+rVV10 single point with independent-particle optics (6 atoms, 60 k-points, 1 k-point for the optics, 30 empty bands): 43 s on 4 vCPUs (Intel Xeon).", "Together these used 13 vCPU-minutes."]}}